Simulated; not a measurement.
{"formula": "C5HBrClN3S", "space_group": "P2_1/c", "property": "band gap", "method": {"name": "HSE06, without phonons or spin–orbit coupling, but for the values that name the coupling", "program": "dft", "known_error": ""}, "values": {"band_gap_eV": 2.83, "gap_type": "direct", "valence_top_at": "Γ", "conduction_bottom_at": "Γ", "least_direct_gap_eV": 2.83, "band_gap_with_spin_orbit_eV": 2.83}, "structure": {"cell": {"a": 3.902, "b": 17.115, "c": 10.733, "beta": 89.94}, "sites": [["C", "4e", 0.0053, 0.1966, 0.2007], ["C", "4e", 0.0923, 0.1263, 0.2537], ["C", "4e", 0.2764, 0.2296, 0.8502], ["C", "4e", 0.281, 0.1279, 0.3657], ["C", "4e", 0.3793, 0.2023, 0.4154], ["H", "4e", 0.1462, 0.699, 0.3837], ["N", "4e", 0.0946, 0.2328, 0.7493], ["N", "4e", 0.385, 0.0679, 0.436], ["N", "4e", 0.443, 0.6969, 0.9786], ["S", "4e", 0.4144, 0.6053, 0.9463], ["Br", "4e", 0.0398, 0.5307, 0.317], ["Cl", "4e", 0.4002, 0.1398, 0.9085]], "relaxed_in": "r²SCAN+rVV10", "starting_structure": "a measured one from the Crystallography Open Database"}, "ground_state": {"method": "r²SCAN+rVV10", "program": "dft", "energy_above_hull_meV_per_atom": 279, "band_gap_eV": 2.13, "magnetic_order": "none"}, "notes_on_the_results": {"notes": ["Spin–orbit coupling doesn't change the gap in r²SCAN on this structure, and so is taken not to change HSE06's."]}, "run_times": {"this_property": ["HSE06 single point with band energies (48 atoms, 12 k-points, bands at 4 k-points): 62 s on 32 vCPUs (Intel Xeon).", "r²SCAN single point, 2 runs (48 atoms): 18 s (16 k-points) and 34 s (60 k-points) on 16 vCPUs (Intel Xeon).", "r²SCAN single point with band energies, 2 runs (48 atoms, 16 k-points): 8 s (bands at 5 k-points) and 12 s (bands at 39 k-points) on 16 vCPUs (AMD EPYC).", "r²SCAN+SOC single point with band energies (48 atoms, 16 k-points, with a search for the band edges over many further k-points): 93 s on 16 vCPUs (Intel Xeon).", "Together these used 77 vCPU-minutes.", "Of these, the runs added for a study of the band edges with spin–orbit coupling (methods run: r²SCAN, r²SCAN+SOC) used 44 vCPU-minutes.", "A calculation may also rest on runs that weren't added for it."]}}